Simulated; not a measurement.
{"formula": "MgZnSe2", "space_group": "Pna2_1", "property": "point defect", "of": {"defect": "Li on Zn's site"}, "method": {"name": "HSE06 supercell at one k-point, with the atoms held where r²SCAN+rVV10 left them after a search in PBEsol, and corrected for its size", "program": "VASP 6.6.1, with our DFT code for the band gap and the permittivities, and pydefect 0.10.1 for the correction", "known_error": "Only two deep acceptors' levels were checked, which were 0.06 and 0.13 eV deeper than measured; it binds localised holes less deeply than our study in r²SCAN, by up to 2 eV in the widest gaps."}, "notes": ["Charges from +1 to −1 were calculated, in a supercell of 48 atoms whose images lie 9.7 Å apart. There, at one mean-value k-point, away from Γ, VASP relaxed nine defect structures with PBEsol, and then, with r²SCAN+rVV10, the best at each charge that the defect held. A relaxation stops, often at its first step in the second functional, once it is predicted to gain under 4 meV more in the first or 8 meV in the second, and that gain is counted. One that runs out of steps may have up to 50 meV left. The size correction (after Kumagai and Oba) uses a static permittivity of 7.7 to 8.1 by axis.", "This Li has no valence electron left to give once the defect's charge is −1, so at +1 the further holes are on the host's atoms. Only the nearest neighbours are listed, so longer bonds may be left out.", "The remaining notes are on the crystal's structure and ground state.", "The gap in r²SCAN+rVV10 is typically 20 to 30% too narrow, by our tests."], "caution": "Some of these results are doubtful; see the notes after them.", "structure": {"cell": {"a": 7.081, "b": 8.201, "c": 6.677}, "sites": [["Mg", "4a", 0.0867, 0.1235, 0], ["Zn", "4a", 0.0802, 0.6258, 0.0021], ["Se", "4a", 0.0743, 0.6182, 0.3691], ["Se", "4a", 0.0912, 0.1324, 0.3847]], "relaxed_in": "r²SCAN+rVV10", "starting_structure": "a calculated one from the Alexandria database"}, "values": {"host_band_gap_eV": 3.12, "stable_charges": null, "transition_levels": [{"charges": "+1/-1", "above_valence_band_eV": null, "below_conduction_band_eV": null}]}, "ground_state": {"method": "r²SCAN+rVV10", "program": "our DFT code", "energy_above_hull_meV_per_atom": 24, "magnetic_order": "none"}, "notes_on_the_results": {"notes": ["VASP then ran HSE06 on three of the defect's structures and on the perfect cell, with the atoms held. Those are the states that were stable in r²SCAN or might become so, and the hybrid hasn't tested any other charge. The valence-band top is the perfect cell's highest level, moved by r²SCAN's step from its k-point to the true top, and the gap of 3.1 eV is HSE06's by our DFT code.", "As the Fermi level rises through the gap, the defect's charge seems to go from +1 to −1. (+1/−1) isn't settled: at a charge of 0, the study in r²SCAN, with self-interaction taken out, traps its hole, and the hybrid binds it less than that study does, and by under 0.6 eV if at all, on a structure from that study. Whatever that state's energy, the charges +1 and −1 cross 0.22 eV above the valence-band top and 2.90 eV below the conduction-band bottom, so the acceptor level is at least that deep. The charge of +1 may not be stable at all, since the state at a charge of 0 may lie lower.", "Counting from the valence-band top, the study from r²SCAN+rVV10's energies, in the same gap, has (0/−1) at 0.55 eV. That study's energy at a charge of 0 isn't plain r²SCAN's, whose self-interaction tends to spread a carrier. The trapped hole's energy is taken from its orbital, as calculated in the same structure without that carrier.", "At a charge of −1, it has 4 Se at 2.47 to 2.50 Å, where Zn had 4 Se at 2.45 Å. At a charge of +1, it has 4 Se at 2.39 to 2.56 Å, where Zn had 4 Se at 2.45 Å, and lies 0.6 Å off the site, and 2 Se atoms have moved 0.7 to 0.9 Å off their sites, and two Se have formed a bond of 2.45 Å.", "With self-interaction taken out, the study in r²SCAN traps a hole 0.55 eV from the valence-band top, at a charge of 0. Methods can differ by half an eV or more on such a carrier, even on one structure.", "These further numbers aren't settled. A state at a charge of 0 isn't counted, since a carrier is bound less than in r²SCAN with its self-interaction taken out. If it is counted, then by HSE06's own states, at +1, 0 and −1, the metastable (0/−1) lies 0.16 eV above the valence-band top. The energy of so spread a hole depends on the cell. At its one k-point, the perfect crystal's highest filled level lies 0.18 eV below the valence-band top, and the hole gains up to 0.11 eV by exchange with itself.", "No starting structure put a second hole into the first one's distortion, so a state with two may lie lower than any here, which would deepen its level or add one.", "HSE06 often makes so wide a gap too narrow, by a few tenths of an eV or, in the widest, by over 2 eV, so levels may lie further from one edge or both than is given, and one just inside the true gap may be missed."]}, "run_times": {"this_property": ["Our DFT code, r²SCAN single point, 2 runs (16 atoms): 19 s (36 k-points) and 34 s (96 k-points) on 4 vCPUs (AMD EPYC).", "Our DFT code, r²SCAN single point with band energies (16 atoms, 36 k-points, bands at 72 k-points): 19 s on 16 vCPUs (AMD EPYC).", "Our DFT code, r²SCAN single point with band energies (16 atoms, 36 k-points, bands at 5 k-points): 22 s on 4 vCPUs (AMD EPYC).", "Our DFT code, HSE06 single point (16 atoms, 36 k-points): 2.2 min on 16 vCPUs (AMD EPYC).", "Our DFT code, r²SCAN single point with band energies (16 atoms, 54 k-points, bands at 4 k-points): 27 s on 4 vCPUs (AMD EPYC).", "Our DFT code, r²SCAN DFPT Γ-point phonons, permittivity and Born charges with their ground state (16 atoms, 48 k-points, further k-points of its own for the field's response): 2.1 min on 16 vCPUs (AMD EPYC).", "pydefect, finite-size charge corrections, 16 runs: 3 to 5 s each on 4 vCPUs, summing to 58 s.", "Its runs, timed or not, include those on the perfect crystal, and the semilocal search for the defect's structures."]}}